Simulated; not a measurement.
{"formula": "Ag2Al2SeS3", "space_group": "C2", "property": "spontaneous polarisation and its reversal", "method": {"name": "r²SCAN, by the Berry phase along a path from a relaxed non-polar structure, at 0 K", "program": "The DFT code, with our own scripts for that structure, the path, the branch and the barrier", "known_error": "The error of these figures isn't known, since our tests against measurement counted no such run."}, "notes": ["Of six far references that were found, DFT was given only the one that a learned potential, PET-OMat, chose after relaxing each itself. No value here is the potential's.", "The search can miss a real ferroelectric, as in our tests it did NaNO₂, which reverses by turning its groups.", "The remaining notes are on the crystal's structure and ground state.", "r²SCAN puts Cu's and Ag's filled d levels too high, so such a compound's gap is typically 0.6 to 1.1 eV too narrow, and can close."], "caution": "Some of these results are doubtful; see the notes after them.", "values": {"spontaneous_polarisation_μC_per_cm2": null, "switching_barrier_upper_bound_meV_per_atom": null, "polar_well_depth_upper_bound_meV_per_atom": null, "ideal_switching_field_upper_bound_MV_per_cm": null}, "structure": {"cell": {"a": 11.923, "b": 5.751, "c": 5.847, "beta": 118.53}, "sites": [["Ag", "4c", 0.1339, 0, 0.871], ["Al", "4c", 0.127, 0.5177, 0.3822], ["Se", "2a", 0, 0.2957, 0], ["S", "2b", 0, 0.7198, 0.5], ["S", "4c", 0.2508, 0.267, 0.7026]], "relaxed_in": "r²SCAN", "starting_structure": "a calculated one from the Open Quantum Materials Database"}, "ground_state": {"method": "r²SCAN", "program": "dft", "energy_above_hull_meV_per_atom": 3, "magnetic_order": "none"}, "notes_on_the_results": {"notes": ["This run failed a check, so its figures are only in these notes, as calculated, and aren't given as values. The route that was found is so long and so high that it says little of the crystal's own polarisation.", "The polarisation came out as 26.0 μC/cm², along +b. The polarisation is the change from the reference, a non-polar structure halfway to the reversed crystal, on the one branch that the Berry phase follows over 10 points of a path from there to the crystal, which are interpolated and not relaxed. It is the charge that this route carries, and one that moves other atoms, or turns whole molecules, can give another size or the opposite sign.", "Relaxed with its symmetry held, the reference has space group P-1, and came out 270 meV per atom above the crystal.", "With its own axes and origin, it has a = 5.373 Å, b = 6.008 Å, c = 6.718 Å, alpha = 107.45°, beta = 111.5° and gamma = 99.16°, with Ag at 2i (0.2443, 0.0578, 0.7129), Al at 2i (0.3699, 0.3788, 0.2438), Se at 1a (0, 0, 0), S at 1e (0.5, 0.5, 0) and S at 2i (0.2876, 0.6766, 0.4806).", "From the reference to the crystal, the crystal's sites move along the polarisation by Ag −0.01, Al +0.09, Se −1.18, S1 −0.68 and S2 +0.34 Å, measured from the mean of the S atoms. The largest shift in any direction is 1.99 Å, of Ag.", "Barrier to reversal: at most 540 meV per atom, at 44% of the way from the crystal to the reference. The points between the two are interpolated and not relaxed, so the hump may be far smaller or absent on a better path, and another route could be easier. Without the hump, the barrier would be the reference's own height.", "No switching field is given, since that needs a clear barrier, and a polarisation that is sizeable and grows steadily all along the path.", "The path has a gap at every point that was calculated, and the reference's is 1.01 eV.", "The search found only far references, which take a large shear, or a shift of over 1.2 Å for some atom or 0.56 Å as a root mean square. A real crystal may well not switch by so long a route.", "A path with a barrier of over 300 meV per atom doesn't show that a field could reverse the crystal."]}, "run_times": {"this_property": ["The learned potential PET-OMat, screening of polarisation-switching paths (8 atoms, 6 paths): 23 s on 4 vCPUs (AMD EPYC).", "r²SCAN relaxation, 2 runs (8 atoms): 7 s (60 k-points, 3 steps) and 17 s (4×4×4 k-mesh, 15 steps) on 16 vCPUs (AMD EPYC).", "r²SCAN single point (8 atoms, 240 k-points): 13 s on 16 vCPUs (AMD EPYC).", "r²SCAN single point with band energies (8 atoms, 60 k-points, bands at 196 k-points): 8 s on 16 vCPUs (AMD EPYC).", "r²SCAN single point with band energies, 2 runs (8 atoms, 60 k-points): 12 s (bands at 15 k-points) and 16 s (bands at 54 k-points) on 4 vCPUs (AMD EPYC).", "r²SCAN single point with Berry-phase polarisation, 10 runs (8 atoms, 448 k-points): 24 to 49 s each on 16 vCPUs (AMD EPYC), summing to 6.9 min.", "Together these used 2.1 vCPU-hours."]}}